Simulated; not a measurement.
{"formula": "Ce2AgS4", "space_group": "Fdd2", "property": "electric field gradients and quadrupole couplings", "method": {"name": "r²SCAN", "program": "dft", "known_error": "In our tests on 74 crystals, none a known magnet or with a U, 83 quadrupole couplings lay typically 10% from the measured ones, but small ones can be far off, and in four salts with nearly degenerate d orbitals Fe's Mössbauer splittings were mostly 1.6 to 3 times too large."}, "notes": ["The gradients are for atoms at rest. Vzz is the tensor's principal value of largest size. A coupling is the size of eQVzz/h, for the isotope's tabulated quadrupole moment Q (Stone, IAEA, INDC(NDS)-0833, 2021). A site's number counts its element's sites in the structure's order.", "Spin–orbit coupling is left out, which can move the gradients at and beside Ce. In our tests it moved some heavy elements' by next to nothing, and Bi's in Bi₂Se₃ by over half.", "The gradients are those of the magnetic state, whose order, uneven filling of the orbitals or slight distortion can give a site a gradient or an asymmetry that the structure's symmetry forbids. Where it makes a site's atoms differ, the largest is given. An NQR line leaves out the hyperfine field of that order, which would split it.", "The remaining notes are on the crystal's structure and ground state.", "r²SCAN leaves the 4f electron of trivalent Ce at the Fermi level, which can make an insulator a metal. A partly filled 4f shell has several states in r²SCAN, and a calculation can end in one that is up to 0.1 eV per atom above the lowest.", "r²SCAN can give a metal moments that are too large, or that the real one lacks, and can choose the wrong order."], "caution": "Some of these results are doubtful; see the notes after them.", "values": {"sites": {"Ag": {"Vzz_1e21_V_per_m2": -8.51, "asymmetry": 0.11}, "Ce": {"Vzz_1e21_V_per_m2": null}, "S1": {"Vzz_1e21_V_per_m2": -1.26, "asymmetry": 0.06, "Vzz_axis": "at 61° to its shortest bond (to Ce)", "isotope": "33S", "quadrupole_coupling_size_MHz": 2.11, "highest_NQR_line_MHz": 1.05}, "S2": {"Vzz_1e21_V_per_m2": 8.13, "asymmetry": 0.38, "Vzz_axis": "at 13° to its shortest bond (to Ag)", "isotope": "33S", "quadrupole_coupling_size_MHz": 13.6, "highest_NQR_line_MHz": 6.99}}}, "structure": {"cell": {"a": 11.232, "b": 13.648, "c": 8.553}, "sites": [["Ag", "8a", 0, 0, 0], ["Ce", "16b", 0.0517, 0.2301, 0.8645], ["S", "16b", 0.0228, 0.1256, 0.5829], ["S", "16b", 0.0886, 0.1413, 0.1637]], "relaxed_in": "r²SCAN", "starting_structure": "a guess, made by putting other elements into another crystal's structure, and relaxing or resizing it with learned potentials"}, "ground_state": {"method": "r²SCAN", "program": "dft", "energy_above_hull_meV_per_atom": 1, "magnetic_order": "ferromagnetic", "kind_of_order_is_decided_in_this_method": false}, "notes_on_the_results": {"notes": ["In 10²¹ V/m², Vzz comes out as −3.6 (asymmetry 0.88) at Ce. That isn't given as a value, since the f shell may be partly filled, and this calculation can't be relied on for which of its orbitals are filled.", "By Löwdin's projections, S1's p orbital along the axis of Vzz holds 1.57 electrons, and the two across it 1.54 each on average; S2's p orbital along the axis of Vzz holds 1.53 electrons, and the two across it 1.61 each on average. These counts move charge from anions to cations, so they compare only between sites with like neighbours, and to about 0.03 electron. In our tests an imbalance of under 0.2 electron followed the gradient poorly.", "At Ag, a coarser mesh of k-points may change the gradient by up to a quarter, or by 0.04 × 10²¹ V/m² where it is small.", "Where the asymmetry is near 1, Vzz's sign and axis say little.", "The remaining notes are on the crystal's structure and ground state.", "The magnetic order is undecided, since the lowest states are too close to rank with confidence."]}, "run_times": {"this_property": ["r²SCAN single point with electric field gradients, 2 runs (14 atoms, spin-polarised): 5.3 min (288 k-points) and 8.3 min (576 k-points) on 16 vCPUs (AMD EPYC).", "r²SCAN single point (14 atoms, 288 k-points, spin-polarised): 6.7 min on 16 vCPUs (AMD EPYC).", "Together these used 5.4 vCPU-hours."]}}